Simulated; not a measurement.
{"formula": "MgCd7Te8", "space_group": "F-43m", "property": "point defect", "of": {"defect": "Li on Mg's site"}, "method": {"name": "HSE06 supercell at one k-point, with the atoms held where r²SCAN+rVV10 left them after a search in PBEsol, and corrected for its size", "program": "VASP 6.6.1, with our DFT code for the band gap and the permittivities, and pydefect 0.10.1 for the correction", "known_error": "Only two deep acceptors' levels were checked, which were 0.06 and 0.13 eV deeper than measured."}, "notes": ["Charges from +1 to −1 were calculated, in a supercell of 64 atoms whose images lie 13.0 Å apart. There, at one mean-value k-point, away from Γ, VASP relaxed eight defect structures with PBEsol, and then, with r²SCAN+rVV10, the best at each charge that the defect held. A relaxation stops, often at its first step in the second functional, once it is predicted to gain under 4 meV more in the first or 8 meV in the second, and that gain is counted. One that runs out of steps may have up to 50 meV left. The size correction (after Kumagai and Oba) uses a static permittivity of 9.9.", "Only the nearest neighbours are listed, so longer bonds may be left out.", "A shallow level's depth isn't the hybrid's own, since the model takes its mass and permittivity from the study in r²SCAN.", "The remaining notes are on the crystal's structure and ground state.", "The gap in r²SCAN+rVV10 is typically 20 to 30% too narrow, by our tests.", "With spin–orbit coupling a gap in r²SCAN+rVV10 is usually too narrow, so it needn't be nearer the real one than the gap without."], "caution": "Some of these results are doubtful; see the notes after them.", "values": {"host_band_gap_eV": 1.76, "stable_charges": [0, -1], "transition_levels": [{"charges": "0/-1", "above_valence_band_eV": 0.09, "below_conduction_band_eV": 1.67, "kind": "shallow acceptor"}]}, "structure": {"cell": {"a": 13.013}, "sites": [["Mg", "4a", 0, 0, 0], ["Cd", "4b", 0.5, 0.5, 0.5], ["Cd", "24g", 0.0007, 0.25, 0.25], ["Te", "16e", 0.1236, 0.1236, 0.1236], ["Te", "16e", 0.625, 0.625, 0.625]], "relaxed_in": "r²SCAN+rVV10", "starting_structure": "an ordered model of a disordered alloy, made by putting other elements into a structure from the Materials Project or the Crystallography Open Database and relaxing it with the learned potential PET-OMat"}, "ground_state": {"method": "r²SCAN+rVV10", "program": "our DFT code", "energy_above_hull_meV_per_atom": 1, "magnetic_order": "none"}, "notes_on_the_results": {"notes": ["VASP then ran HSE06 on three of the defect's structures and on the perfect cell, with the atoms held. Those are the states that were stable in r²SCAN or might become so, and the hybrid hasn't tested any other charge. The valence-band top is the perfect cell's highest level, moved by r²SCAN's step from its k-point to the true top, and the gap of 1.8 eV is HSE06's by our DFT code. These values leave out spin–orbit coupling, which narrows the ground state's gap by 0.26 eV.", "As the Fermi level rises through the gap, the defect's charge goes from 0 to −1. (0/−1) is shallow: no deeper state of its hole was found, and a hydrogen-like model with a calculated band mass of 0.66 free-electron masses binds it by roughly 0.091 eV. No positive state was found to be stable in the gap (though +1 misses by only 0.03 eV).", "Counting from the valence-band top, the study from r²SCAN+rVV10's energies, in the same gap, has (0/−1) shallow, about 0.091 eV from the valence-band top by a hydrogen-like model.", "At a charge of −1, it has 4 Te at 2.71 Å, where Mg had 4 Te at 2.79 Å.", "In HSE06 some of the charge is in a band at a charge of 0, so that state is left out.", "These further numbers aren't settled. A state at a charge of 0 isn't counted, since some of the charge is in a band. If it is counted, then by HSE06's own states, at +1, 0 and −1, (0/−1) lies 0.13 eV above the valence-band top. The energy of so spread a hole depends on the cell. At its one k-point, the perfect crystal's highest filled level lies 0.11 eV below the valence-band top, and the hole gains up to 0.06 eV by exchange with itself.", "The remaining notes are on the crystal's structure and ground state.", "The ground state's band edges weren't searched for again with spin–orbit coupling, so its gap with that may be too wide."]}, "run_times": {"this_property": ["Our DFT code, r²SCAN single point, 2 runs (16 atoms): 9 s (16 k-points) and 15 s (4×4×4 k-mesh) on 4 vCPUs (AMD EPYC).", "Our DFT code, r²SCAN single point with band energies, 3 runs (16 atoms): from 10 s (16 k-points, bands at 2 k-points) to 31 s (16 k-points, bands at 22 k-points) on 4 vCPUs, summing to 62 s.", "Our DFT code, HSE06 single point (16 atoms, 3×3×3 k-mesh): 90 s on 16 vCPUs (AMD EPYC).", "Our DFT code, r²SCAN DFPT Γ-point phonons, permittivity and Born charges with their ground state (16 atoms, 4×4×4 k-mesh, 4×4×4 k-mesh for the density and further k-points of its own for the field's response): 2.1 min on 16 vCPUs (AMD EPYC).", "pydefect, finite-size charge corrections, 9 runs: 2 to 3 s each on 4 vCPUs (AMD EPYC), summing to 21 s.", "Its runs, timed or not, include those on the perfect crystal, and the semilocal search for the defect's structures."]}}